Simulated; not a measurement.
{"formula": "HoN", "space_group": "Fm-3m", "property": "relaxed structure and ground state", "method": {"name": "r²SCAN", "program": "VASP 6.6.1", "in_general": "The crystal is relaxed with density functional theory in VASP, a plane-wave PAW code, using r²SCAN, a meta-GGA functional, with spin. DFT starts from a learned potential's guess (PET-MAD or PET-OMat) where that lies near the starting structure, and from the starting structure too where the guess goes far. A few collinear magnetic orders are tried wherever a moment survives, and the relaxation keeps the starting symmetry unless such an order lowers it. All this is at 0 K, for perfectly ordered crystals, without zero-point energy, spin–orbit coupling, a Hubbard U or long-range dispersion forces. VASP gives the energies, forces and stresses, and our own optimiser moves the atoms and the cell, with the stress corrected for the finite cutoff.", "caveats": ["Holding 4f in the core leaves false steps in formation energy. Beyond La's own error against measurement, our sesquioxides in plain r²SCAN are bound too weakly by 0.4 eV for each Pr, 0.2 for Nd and 0.1 for Sm, Gd or Lu, and too strongly by 0.1 for Tb to Er and 0.25 for Tm.", "The steps are smaller in halides and alloys. The energy above competing phases mostly cancels these steps. A frozen 4f shell overstates the lanthanides' contraction. In our r²SCAN tests against measured cells, insulators' volumes were typically 2% too large with Pr or Nd and 1 to 2% too small with Dy to Tm, against 0.5% too large with Y, La or Lu.", "Our PAW files hold the 4f electrons of Ho in the core, as those of a trivalent ion, so its 4f moments and levels are left out unless a method treats that shell by name."]}, "notes": ["Ho is calculated as trivalent, with its 4f electrons held in the core, so their moment and levels are left out.", "Holding 4f in the core leaves false steps in formation energy. Beyond La's own error against measurement, our sesquioxides in plain r²SCAN are bound too weakly by 0.4 eV for each Pr, 0.2 for Nd and 0.1 for Sm, Gd or Lu, and too strongly by 0.1 for Tb to Er and 0.25 for Tm. The steps are smaller in halides and alloys. The energy above competing phases mostly cancels these steps. A frozen 4f shell overstates the lanthanides' contraction. In our r²SCAN tests against measured cells, insulators' volumes were typically 2% too large with Pr or Nd and 1 to 2% too small with Dy to Tm, against 0.5% too large with Y, La or Lu."], "values": {"volume_Å3_per_atom": 14.32, "density_g_per_cm3": 10.38, "band_gap_eV": 0.45, "least_direct_gap_eV": 0.86, "magnetic_order_without_4f_moments": "none"}, "structure": {"cell": {"a": 4.857}, "sites": [["Ho", "4a", 0, 0, 0], ["N", "4b", 0.5, 0.5, 0.5]], "relaxed_in": "r²SCAN", "starting_structure": "a measured one from the Crystallography Open Database", "before_relaxation": {"space_group": "Fm-3m", "cell": {"a": 4.87}, "sites": [["Ho", "4a", 0, 0, 0], ["N", "4b", 0.5, 0.5, 0.5]]}}, "measured": ["Measured at an unlisted temperature: a = 4.870 Å (Child et al., Physical Review 131, 922, 1963; COD 1537714). The relaxed volume is 0.8% smaller."], "notes_on_the_results": {"notes": ["Relaxed HoN: space group Fm-3m, 2 atoms in the primitive cell, 14.32 Å³ per atom, 10.38 g/cm³", "Neighbours: Ho has 6 N at 2.43 Å and 12 Ho at 3.43 Å [HoN₆ octahedron]. N has 6 Ho at 2.43 Å.", "Formation energy: −2.024 eV per atom, from hcp Ho (space group P6_3/mmc) and N₂ molecules.", "Magnetism: no moments survive from a start with parallel spins. Ho's 4f moment is left out, since its 4f electrons are held in the core.", "Band gap (r²SCAN): 0.45 eV, indirect, from Γ to X. The least direct gap is 0.86 eV, at X."]}, "run_times": {"this_calculation": ["VASP, r²SCAN single point, 3 runs (2 atoms): from 12 s (9×9×9 k-mesh) to 15 s (12×12×12 k-mesh) on 4 vCPUs (Intel Xeon), summing to 40 s.", "The learned potential PET-OMat, finite-difference Hessian to precondition DFT's relaxation (2 atoms): 7 s on 4 vCPUs (AMD EPYC).", "VASP, r²SCAN relaxation (2 atoms, 7×7×7 k-mesh, 2 steps): 25 s on 4 vCPUs (Intel Xeon).", "VASP, r²SCAN single point with band energies (2 atoms, 9×9×9 k-mesh, bands at 151 k-points): 31 s on 4 vCPUs (Intel Xeon).", "Together these used 6.9 vCPU-minutes."]}}